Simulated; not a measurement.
{"formula": "RbNpH2Br8", "space_group": "P-1", "property": "electric field gradients and quadrupole couplings", "method": {"name": "r²SCAN+rVV10", "program": "dft", "known_error": "In our tests on 74 crystals, none a known magnet or with a U, 83 quadrupole couplings lay typically 10% from the measured ones, but small ones can be far off, and in four salts with nearly degenerate d orbitals Fe's Mössbauer splittings were mostly 1.6 to 3 times too large."}, "notes": ["The gradients are for atoms at rest. Vzz is the tensor's principal value of largest size. A coupling is the size of eQVzz/h, for the isotope's tabulated quadrupole moment Q (Stone, IAEA, INDC(NDS)-0833, 2021). A site's number counts its element's sites in the structure's order.", "Spin–orbit coupling is left out, which can move the gradients at and beside Np. In our tests it moved some heavy elements' by next to nothing, and Bi's in Bi₂Se₃ by over half.", "The gradients are those of the magnetic state, whose order, uneven filling of the orbitals or slight distortion can give a site a gradient or an asymmetry that the structure's symmetry forbids. Where it makes a site's atoms differ, the largest is given. An NQR line leaves out the hyperfine field of that order, which would split it.", "Our tests had no ²H.", "The remaining notes are on the crystal's structure and ground state.", "A partly filled 5f shell has several states in r²SCAN, and a calculation can end in one that is up to 0.1 eV per atom above the lowest, with another gap and another ranking of the magnetic orders.", "The ground state's moments on neptunium are the spins alone, without the orbital moments that spin–orbit coupling brings. The real moments on neptunium, and their order, may be quite different, or they may vanish.", "r²SCAN puts the filled 5f levels of neptunium too high and the empty ones too low, so the real gap may be much wider than r²SCAN's, as it was by 1.5 to 2 eV in our tests of three dioxides.", "r²SCAN+rVV10 can choose the wrong magnetic order, or give one to a crystal that really has none."], "caution": "The crystal's structure or ground state is in some doubt; see the notes after the results.", "structure": {"cell": {"a": 6.711, "b": 6.581, "c": 9.505, "alpha": 80.18, "beta": 75.21, "gamma": 78.04}, "sites": [["Rb", "1a", 0, 0, 0], ["Np", "1b", 0, 0, 0.5], ["H", "2i", 0.2901, 0.5525, 0.7312], ["Br", "2i", 0.2567, 0.09, 0.6462], ["Br", "2i", 0.2447, 0.6303, 0.4643], ["Br", "2i", 0.2277, 0.1613, 0.2425], ["Br", "2i", 0.2991, 0.4938, 0.8827]], "relaxed_in": "r²SCAN+rVV10", "starting_structure": "a calculated one from the Alexandria database"}, "values": {"sites": {"Rb": {"Vzz_1e21_V_per_m2": -3.55, "asymmetry": 0.72, "isotope": "87Rb", "quadrupole_coupling_size_MHz": 11.5, "highest_NQR_line_MHz": 6.2}, "Np": {"Vzz_1e21_V_per_m2": null}, "H": {"Vzz_1e21_V_per_m2": 1.8, "asymmetry": 0.01, "isotope": "2H", "quadrupole_coupling_size_MHz": 0.125, "highest_NQR_line_MHz": 0.094}, "Br1": {"Vzz_1e21_V_per_m2": 13.5, "asymmetry": 0.18, "Vzz_axis": "towards a neighbouring Np", "isotope": "79Br", "quadrupole_coupling_size_MHz": 101, "highest_NQR_line_MHz": 50.6}, "Br2": {"Vzz_1e21_V_per_m2": 12.7, "asymmetry": 0.41, "Vzz_axis": "towards a neighbouring Np", "isotope": "79Br", "quadrupole_coupling_size_MHz": 94.7, "highest_NQR_line_MHz": 48.7}, "Br3": {"Vzz_1e21_V_per_m2": 13.1, "asymmetry": 0.15, "Vzz_axis": "towards a neighbouring Np", "isotope": "79Br", "quadrupole_coupling_size_MHz": 98.2, "highest_NQR_line_MHz": 49.3}, "Br4": {"Vzz_1e21_V_per_m2": 63.8, "asymmetry": 0.07, "Vzz_axis": "towards a neighbouring H", "isotope": "79Br", "quadrupole_coupling_size_MHz": 476, "highest_NQR_line_MHz": 238}}}, "ground_state": {"method": "r²SCAN+rVV10", "program": "dft", "energy_above_hull_meV_per_atom": 43, "magnetic_order": "antiferromagnetic"}, "notes_on_the_results": {"notes": ["In 10²¹ V/m², Vzz comes out as +6.74 (asymmetry 0.53) at Np. That isn't given as a value, since the f shell may be partly filled, and this calculation can't be relied on for which of its orbitals are filled.", "By Löwdin's projections, Br1's p orbital along the axis of Vzz holds 1.65 electrons, and the two across it 1.81 each on average; Br3's p orbital along the axis of Vzz holds 1.67 electrons, and the two across it 1.83 each on average; Br4's p orbital along the axis of Vzz holds 1.32 electrons, and the two across it 1.97 each on average. These counts move charge from anions to cations, so they compare only between sites with like neighbours, and to about 0.03 electron. In our tests such counts followed large changes of a gradient, but not always those of about 10%.", "The remaining notes are on the crystal's structure and ground state.", "The crystal's relaxation moved far from the starting structure."]}, "run_times": {"this_property": ["r²SCAN+rVV10 single point with electric field gradients (24 atoms, 56 k-points, spin-polarised): 2.5 min on 16 vCPUs (Intel Xeon).", "r²SCAN+rVV10 single point (24 atoms, 56 k-points, spin-polarised): 2.8 min on 16 vCPUs (Intel Xeon).", "Together these used 84 vCPU-minutes."]}}